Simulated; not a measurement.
{"formula": "YbAgGe", "space_group": "P-62m", "property": "relaxed structure and ground state", "method": {"name": "AM05", "program": "VASP 6.6.1", "in_general": "The crystal is relaxed with density functional theory in VASP, a plane-wave PAW code, using AM05, a GGA functional, with spin. DFT starts from a learned potential's guess (PET-MAD or PET-OMat) where that lies near the starting structure, and from the starting structure too where the guess goes far. A few collinear magnetic orders are tried wherever a moment survives, and the relaxation keeps the starting symmetry unless such an order lowers it. All this is at 0 K, for perfectly ordered crystals, without zero-point energy, spin–orbit coupling, a Hubbard U or long-range dispersion forces. VASP gives the energies, forces and stresses, and our own optimiser moves the atoms and the cell, with the stress corrected for the finite cutoff."}, "notes": ["Yb's 4f electrons are in the valence. Functionals often place such levels poorly, and we haven't tested AM05 on them."], "values": {"volume_Å3_per_atom": 19.96, "density_g_per_cm3": 9.8, "formation_energy_eV_per_atom": -0.543, "band_gap_eV": 0.0, "magnetic_order": "none"}, "structure": {"cell": {"a": 7.003, "c": 4.23}, "sites": [["Yb", "3f", 0.4222, 0, 0], ["Ag", "3g", 0.7552, 0, 0.5], ["Ge", "1a", 0, 0, 0], ["Ge", "2d", "1/3", "2/3", 0.5]], "relaxed_in": "AM05", "starting_structure": "a measured one from the Crystallography Open Database", "before_relaxation": {"space_group": "P-62m", "cell": {"a": 7.052, "c": 4.139}, "sites": [["Yb", "3f", 0.4184, 0, 0], ["Ag", "3g", 0.7499, 0, 0.5], ["Ge", "1a", 0, 0, 0], ["Ge", "2d", "1/3", "2/3", 0.5]]}}, "measured": ["Measured at an unlisted temperature: a = 7.052 Å and c = 4.139 Å (Zeitschrift für Kristallographie 212, 58, 1997; COD 8103393). The relaxed volume is 0.8% larger. In the measured cell, the relaxed fractional coordinates put every atom within 0.04 Å of its measured place."], "notes_on_the_results": {"notes": ["Relaxed YbAgGe: space group P-62m, 9 atoms in the primitive cell, 19.96 Å³ per atom, 9.80 g/cm³", "Neighbours: Yb has 5 Ge (1 at 2.96 and 4 at 2.98 Å), 6 Ag (2 at 3.15 and 4 at 3.33 Å) and 4 Yb at 3.63 Å. Ag has 4 Ge (2 at 2.70 and 2 at 2.72 Å), 2 Ag at 2.97 Å and 6 Yb (2 at 3.15 and 4 at 3.33 Å). Ge1 has 6 Ag at 2.72 Å and 3 Yb at 2.96 Å. Ge2 has 3 Ag at 2.70 Å and 6 Yb at 2.98 Å.", "Formation energy: −0.543 eV per atom, from fcc Yb (space group Fm-3m), fcc Ag (space group Fm-3m) and Ge (space group Fd-3m).", "Magnetism: no moments. No lower state came from starting with parallel spins.", "Band gap (AM05): none, so it is a metal. The density of states at the Fermi level, averaged over about 0.1 eV, is 1.18 per eV per atom."]}, "run_times": {"this_calculation": ["VASP, AM05 single point, 4 runs (9 atoms): from 90 s (200 k-points, light settings) to 2.7 min (200 k-points, spin-polarised, light settings) on 16 vCPUs (AMD EPYC), summing to 8.4 min.", "The learned potential PET-OMat, finite-difference Hessian to precondition DFT's relaxation (9 atoms): 14 s on 4 vCPUs (AMD EPYC).", "VASP, AM05 relaxation (9 atoms, 112 k-points, 19 steps): 23 min on 16 vCPUs (AMD EPYC).", "VASP, AM05 single point with band energies (9 atoms, 324 k-points, bands at 88 k-points): 7.5 min on 16 vCPUs (AMD EPYC).", "Together these used 10 vCPU-hours."]}}